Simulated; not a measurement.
{"formula": "Ba4Sb6O19", "space_group": "I23", "property": "point defect", "of": {"defect": "Mo on Sb's site"}, "method": {"name": "r²SCAN supercell at one k-point, searched from several starting structures in PBEsol, corrected for its size, and set against HSE06's band edges", "program": "VASP 6.6.1, with our DFT code for the band edges and the permittivity, and pydefect 0.10.1 for the correction", "known_error": "Twenty donors' levels were 0.15 eV from measured ones on average, but the seven deeper than 0.1 eV were 0.4 off and the worst 1.4; formation energies were 0.5 eV off for Schottky and Frenkel pairs, nearly all in halides, and a like calculation of neutral oxygen vacancies was 0.8 eV off."}, "notes": ["Where Mo has a partly filled d or f shell, its levels are less sure, since r²SCAN misplaces such a shell.", "O₂ is taken as no richer than at 1000 K and 1 bar, and all else is at 0 K.", "The remaining notes are on the crystal's structure and ground state.", "The gap in r²SCAN is typically 20 to 30% too narrow, by our tests."], "caution": "Some of these results are doubtful; see the notes after them.", "values": {"host_band_gap_eV": 2.78, "stable_charges": [1, 0], "transition_levels": [{"charges": "+1/0", "above_valence_band_eV": 1.65, "below_conduction_band_eV": 1.13}], "formation_energy_with_fermi_level_at_valence_band_top_eV": {"+1": 0.1, "0": 1.75, "-1": 4.81}, "formation_energy_with_fermi_level_in_mid_gap_eV": 1.49, "growth_for_these_energies": {"favours_the_defect": "most", "chemical_potentials_from_elements_at_0_K_eV": {"Mo": -3.65, "Sb": -0.66}, "in_equilibrium_with": ["solid BaSb₂O₆ from the Materials Project", "solid BaMoO₄ from the Materials Project", "solid Ba₂Sb₂O₅ from the Materials Project"]}, "unpaired_electrons": {"+1": 0, "0": 1}, "capture_of_a_carrier": {"charge_before": 0, "captures": "hole", "zero_phonon_line_eV": 1.65, "relaxation_energy_eV": 0.8, "mean_phonon_energy_meV": 79, "huang_rhys_factor": 10.1, "classical_barrier_to_nonradiative_capture_eV": 0.23, "emission_peak_if_radiative_eV": 0.85, "emission_width_at_300_K_eV": 0.62}}, "structure": {"cell": {"a": 9.558}, "sites": [["Ba", "8c", 0.1518, 0.1518, 0.1518], ["Sb", "12e", 0.1596, 0.5, 0], ["O", "2a", 0, 0, 0], ["O", "12d", 0.363, 0, 0], ["O", "24f", 0.0179, 0.2907, 0.6575]], "relaxed_in": "r²SCAN", "starting_structure": "a calculated one from the Alexandria database"}, "ground_state": {"method": "r²SCAN", "program": "our DFT code", "energy_above_hull_meV_per_atom": 0, "magnetic_order": "none"}, "notes_on_the_results": {"notes": ["Charges from +1 to −1 were calculated, in a supercell of 58 atoms whose images lie 9.6 Å apart. There, at one k-point, VASP relaxed nine defect structures with PBEsol, and then, with r²SCAN, the best at each charge that the defect held. A relaxation stops, often at its first step in the second functional, once it is predicted to gain under 4 meV more in the first or 8 meV in the second, and that gain is counted. One that runs out of steps may have up to 50 meV left. The size correction (after Kumagai and Oba) uses a static permittivity of 10.2.", "Aligned by the mean electrostatic potential, HSE06's valence-band top lies 0.72 eV below r²SCAN's, and its conduction-band bottom 0.32 eV above r²SCAN's, whose gap is 1.74 eV with the supercell's settings. These values leave out spin–orbit coupling, which narrows the ground state's gap by 0.02 eV. Unless it is said below, a deep level stays put while those edges move, so its depth changes by that edge's shift.", "No negative state was found to be stable in the gap (though the crossing (0/−1) lies only 0.28 eV inside the conduction band).", "At a charge of +1, it has 6 O at 1.85 to 1.97 Å, where Sb had 6 O at 1.97 to 2.01 Å. At a charge of 0, with one unpaired electron and 77% of the atoms' spin on one Mo, it has 6 O at 1.95 to 1.99 Å, where Sb had 6 O at 1.97 to 2.01 Å.", "At a charge of 0 the defect can capture a hole from the valence-band top, which frees 1.65 eV. The atoms then move, by 1.6 amu^½ Å in mass-weighted distance, and give 0.80 eV to phonons, so the emission peaks at 0.85 eV. Of that relaxation, 0.35 eV is the correction for the cell's size, mostly for the ions' polarisation beyond it. The motion and its forces are only those within the cell. By the forces that set off that motion, the phonons' mean energy is 79 meV, and so the Huang–Rhys factor is 10. That makes the band 0.59 eV wide at half its height in the cold, and 0.62 eV at 300 K. The two states' parabolas cross 0.23 eV up, which is the classical barrier to capture without light. Any error in HSE06's gap passes into these energies. Stiff modes rule the phonons' mean energy, so the Huang–Rhys factor is a lower bound. The hole is taken from its band's edge, though by this method it first traps itself in this crystal, by 0.92 eV, which would lower the zero-phonon line by as much. In our tests in GaN, this method's emission peaks were 0.15 to 0.9 eV too low.", "Only the nearest neighbours are listed, so longer bonds may be left out. HSE06 often makes so wide a gap too narrow, by a few tenths of an eV or, in the widest, by over 2 eV, so levels may lie further from one edge or both than is given, and one just inside the true gap may be missed. The edges' error also passes into the formation energies of charged states, and of those with a shallow or localised carrier."]}, "run_times": {"this_property": ["Our DFT code, HSE06 single point (29 atoms, 3×3×3 k-mesh): 60 s on 16 vCPUs (Intel Xeon).", "Our DFT code, r²SCAN single point with band energies (29 atoms, 4×4×4 k-mesh, bands at 4 k-points): 27 s on 4 vCPUs (Intel Xeon).", "Our DFT code, r²SCAN DFPT Γ-point phonons, permittivity and Born charges with their ground state (29 atoms, 32 k-points, 32-point k-mesh for the field's response in a reduced basis): 14 min on 16 vCPUs (Intel Xeon).", "pydefect, finite-size charge corrections, 11 runs: 2 to 3 s each on 4 vCPUs (AMD EPYC), summing to 32 s.", "Its runs, timed or not, include those on the perfect crystal, and any on an element, but not those behind its hull of competing phases."]}}